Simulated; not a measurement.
{"formula": "CsRbMnBr4", "space_group": "P2_1/m", "property": "electric field gradients and quadrupole couplings", "method": {"name": "r²SCAN+U+rVV10 (U = 1.7 eV on Mn)", "program": "dft", "known_error": "In our tests on 74 crystals, none a known magnet or with a U, 83 quadrupole couplings lay typically 10% from the measured ones, but small ones can be far off, and in four salts with nearly degenerate d orbitals Fe's Mössbauer splittings were mostly 1.6 to 3 times too large."}, "notes": ["The gradients are for atoms at rest. Vzz is the tensor's principal value of largest size. A coupling is the size of eQVzz/h, for the isotope's tabulated quadrupole moment Q (Stone, IAEA, INDC(NDS)-0833, 2021). A site's number counts its element's sites in the structure's order.", "The gradients are those of the magnetic state, whose order, uneven filling of the orbitals or slight distortion can give a site a gradient or an asymmetry that the structure's symmetry forbids. Where it makes a site's atoms differ, the largest is given. An NQR line leaves out the hyperfine field of that order, which would split it.", "The remaining notes are on the crystal's structure and ground state.", "In our tests on five chlorides and bromides, the gap in r²SCAN with a U was up to 1.5 eV too narrow.", "r²SCAN+U+rVV10 can choose the wrong magnetic order, or give one to a crystal that really has none."], "caution": "Some of these results are doubtful; see the notes after them.", "structure": {"cell": {"a": 6.977, "b": 7.578, "c": 10.365, "beta": 111.75}, "sites": [["Cs", "2e", 0.1733, 0.25, 0.4056], ["Rb", "2e", 0.3083, 0.25, 0.9701], ["Mn", "2e", 0.6815, 0.25, 0.7824], ["Br", "2e", 0.8621, 0.25, 0.0428], ["Br", "2e", 0.9137, 0.25, 0.6505], ["Br", "4f", 0.5509, 0.4883, 0.2757]], "relaxed_in": "r²SCAN+U+rVV10 (U = 1.7 eV on Mn)", "starting_structure": "a calculated one from the Alexandria database"}, "values": {"sites": {"Cs": {"Vzz_1e21_V_per_m2": 2.44, "asymmetry": 0.84, "isotope": "133Cs", "quadrupole_coupling_size_MHz": 0.203, "highest_NQR_line_MHz": 0.04}, "Rb": {"Vzz_1e21_V_per_m2": -2.9, "asymmetry": 0.67, "isotope": "87Rb", "quadrupole_coupling_size_MHz": 9.36, "highest_NQR_line_MHz": 5.02}, "Mn": {"Vzz_1e21_V_per_m2": -1.04, "asymmetry": 0.89, "isotope": "55Mn", "quadrupole_coupling_size_MHz": 8.29, "highest_NQR_line_MHz": 2.23}, "Br1": {"Vzz_1e21_V_per_m2": 12.8, "asymmetry": 0.06, "Vzz_axis": "towards a neighbouring Mn", "isotope": "79Br", "quadrupole_coupling_size_MHz": 95.3, "highest_NQR_line_MHz": 47.7}, "Br2": {"Vzz_1e21_V_per_m2": 14.7, "asymmetry": 0.19, "Vzz_axis": "towards a neighbouring Mn", "isotope": "79Br", "quadrupole_coupling_size_MHz": 110, "highest_NQR_line_MHz": 55.2}, "Br3": {"Vzz_1e21_V_per_m2": 12.4, "asymmetry": 0.21, "Vzz_axis": "towards a neighbouring Mn", "isotope": "79Br", "quadrupole_coupling_size_MHz": 92.2, "highest_NQR_line_MHz": 46.5}}}, "ground_state": {"method": "r²SCAN+U+rVV10", "program": "dft", "energy_above_hull_meV_per_atom": 28, "magnetic_order": "antiferromagnetic"}, "notes_on_the_results": {"notes": ["By Löwdin's projections, Br1's p orbital along the axis of Vzz holds 1.79 electrons, and the two across it 1.93 each on average; Br2's p orbital along the axis of Vzz holds 1.78 electrons, and the two across it 1.89 each on average; Br3's p orbital along the axis of Vzz holds 1.80 electrons, and the two across it 1.89 each on average. These counts move charge from anions to cations, so they compare only between sites with like neighbours, and to about 0.03 electron. In our tests an imbalance of under 0.2 electron followed the gradient poorly.", "Where the asymmetry is near 1, Vzz's sign and axis say little."]}, "run_times": {"this_property": ["r²SCAN+U+rVV10 single point with electric field gradients (14 atoms, 72 k-points, spin-polarised): 60 s on 16 vCPUs (Intel Xeon).", "r²SCAN+U+rVV10 single point (14 atoms, 72 k-points, spin-polarised): 61 s on 16 vCPUs (Intel Xeon).", "Together these used 32 vCPU-minutes."]}}